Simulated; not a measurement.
{"series": "The ions of Co(SiCl3)(CO)ₙ, in the gas", "what_changes": "the number of CO ligands, n", "about": "These values are gathered from the members' own records, and the series may have further members that aren't given here. A pair of members is compared in the methods that have both. The methods disagree on it if two put it in opposite orders, each by more than any stated margin, and it's otherwise too close to tell if one is within that margin. Signs are counted likewise. A percentage is null where the mean size is within the margin. Agreement between methods doesn't show that they're right.", "quantities": [{"quantity": "the vertical ionisation energy, in eV", "methods_and_checks": ["Single points in PySCF, in a triple-zeta basis with diffuse functions (quadruple zeta for CCSD(T)), on ωB97X-D3(BJ) structures, with a shared spin–orbit shift and, unless the value is vertical, zero-point energy. A member may never have been made. The check that follows covers only the members that are marked as within it. On 24 measured vertical ionisation energies of transition metals' compounds (d⁰ and d¹⁰ halides and oxides, metallocenes and two carbonyls), ωB97M-V is off by a mean of 0.22 eV (2.3%), which passes the limit of 5% that was set beforehand, as do its trends."], "members": [{"member": "Co(SiCl3)", "ωB97M-V": 8.54, "PBE0-D3(BJ)": 8.38, "r²SCAN-D4": 8.39, "B2GP-PLYP-D3(BJ)": 8.77, "CCSD(T)": 8.48}, {"member": "Co(SiCl3)(CO)", "note": "The methods disagree on the form of Co(SiCl3)(CO): another is lower in r²SCAN-D4, by up to 0.12 eV. In ωB97M-V, Co(SiCl3)(CO)⁺ at the neutral's structure is a mixture of spins (⟨S²⟩ is 1.62, against 0.75 for a pure doublet), and no energy is corrected for that.", "ωB97M-V": 9.1, "PBE0-D3(BJ)": 9.03, "r²SCAN-D4": 9.02, "B2GP-PLYP-D3(BJ)": 9.18, "CCSD(T)": 9.22}, {"member": "Co(SiCl3)(CO)2", "note": "The methods disagree on the spin of Co(SiCl3)(CO)2: the singlet is lower in r²SCAN-D4 and B2GP-PLYP-D3(BJ), by up to 0.83 eV. The relaxed Co(SiCl3)(CO)2 is taken as the triplet in every method. In ωB97M-V, Co(SiCl3)(CO)2⁺ at the neutral's structure is a mixture of spins (⟨S²⟩ is 1.27, against 0.75 for a pure doublet), and no energy is corrected for that.", "ωB97M-V": 8.28, "PBE0-D3(BJ)": 8.31, "r²SCAN-D4": 8.32, "B2GP-PLYP-D3(BJ)": 8.38}, {"member": "Co(SiCl3)(CO)3", "note": "The double hybrid lies 0.88 eV outside the other functionals' range for this value. Either side may be wrong, as where one determinant describes a species badly. In the reference determinant of B2GP-PLYP-D3(BJ), Co(SiCl3)(CO)3⁺ at the neutral's structure is a mixture of spins (⟨S²⟩ is 0.94, against 0.75 for a pure doublet), which makes B2GP-PLYP-D3(BJ) less sure. Its own record has more doubts.", "ωB97M-V": 8.15, "PBE0-D3(BJ)": 8.27, "r²SCAN-D4": 8.58, "B2GP-PLYP-D3(BJ)": 9.46}, {"member": "Co(SiCl3)(CO)4", "note": "The double hybrid lies 1.19 eV outside the other functionals' range for this value. Either side may be wrong, as where one determinant describes a species badly.", "ωB97M-V": 8.84, "PBE0-D3(BJ)": 8.96, "r²SCAN-D4": 9.24, "B2GP-PLYP-D3(BJ)": 10.43}], "agreement": {"margin": 0.05, "all methods": {"on_each_member's_sign": {"agree": 5, "disagree": 0}, "on_each_pair's_order": {"agree": 6, "disagree": 4}}, "PBE0-D3(BJ) against ωB97M-V": {"on_each_member's_sign": {"agree": 5, "disagree": 0}, "on_each_pair's_order": {"agree": 9, "disagree": 0, "too_close_to_tell": 1}, "mean_difference": 0.008, "mean_absolute_difference_as_percent_of_the_mean_size": 1.2, "mean_absolute_difference_in_changes_between_members_as_percent_of_their_mean_size": 30.5}, "r²SCAN-D4 against ωB97M-V": {"on_each_member's_sign": {"agree": 5, "disagree": 0}, "on_each_pair's_order": {"agree": 7, "disagree": 3}, "mean_difference": 0.128, "mean_absolute_difference_as_percent_of_the_mean_size": 2.6, "mean_absolute_difference_in_changes_between_members_as_percent_of_their_mean_size": 66.7}, "B2GP-PLYP-D3(BJ) against ωB97M-V": {"on_each_member's_sign": {"agree": 5, "disagree": 0}, "on_each_pair's_order": {"agree": 6, "disagree": 4}, "mean_difference": 0.662, "mean_absolute_difference_as_percent_of_the_mean_size": 7.7, "mean_absolute_difference_in_changes_between_members_as_percent_of_their_mean_size": 172.0}, "CCSD(T) against ωB97M-V": {"on_each_member's_sign": {"agree": 2, "disagree": 0}, "on_each_pair's_order": {"agree": 1, "disagree": 0}, "mean_difference": 0.03, "mean_absolute_difference_as_percent_of_the_mean_size": 1.0, "mean_absolute_difference_in_changes_between_members_as_percent_of_their_mean_size": 32.1}}}, {"quantity": "the adiabatic ionisation energy, in eV", "methods_and_checks": ["Single points in PySCF, in a triple-zeta basis with diffuse functions (quadruple zeta for CCSD(T)), on ωB97X-D3(BJ) structures, with a shared spin–orbit shift and, unless the value is vertical, zero-point energy. A member may never have been made. Each ion has the lowest form that any start reached. Other isomers weren't searched for, and may lie lower. The check that follows covers only the members that are marked as within it. On 23 measured adiabatic ionisation energies of transition metals' compounds (small oxides, carbonyls, Cp compounds and three monofluorides), ωB97M-V is off by a mean of 0.22 eV (2.9%), which passes the limit of 5% that was set beforehand, as do its trends."], "members": [{"member": "Co(SiCl3)", "note": "Co(SiCl3)⁺ has 1 new Co–Cl contact at a bonding distance (2.37 Å). So this value isn't comparable with an intact ion's. The methods disagree on the spin of Co(SiCl3)⁺: the doublet is lower in B2GP-PLYP-D3(BJ), by up to 0.19 eV. The relaxed Co(SiCl3)⁺ is taken as the quartet in every method.", "ωB97M-V": 7.99, "PBE0-D3(BJ)": 7.88, "r²SCAN-D4": 7.85, "B2GP-PLYP-D3(BJ)": 8.35, "CCSD(T)": 7.95}, {"member": "Co(SiCl3)(CO)", "note": "Co(SiCl3)(CO)⁺ has 1 new Co–Cl contact at a bonding distance (2.24 Å). So this value isn't comparable with an intact ion's. The methods disagree on the form of Co(SiCl3)(CO): another is lower in r²SCAN-D4, by up to 0.12 eV. In the reference determinant of CCSD(T), Co(SiCl3)(CO)⁺ is a mixture of spins (⟨S²⟩ is 1.16, against 0.75 for a pure doublet), which makes CCSD(T) and B2GP-PLYP-D3(BJ) less sure.", "ωB97M-V": 7.56, "PBE0-D3(BJ)": 7.57, "r²SCAN-D4": 7.3, "B2GP-PLYP-D3(BJ)": 7.69, "CCSD(T)": 7.35}, {"member": "Co(SiCl3)(CO)2", "note": "The methods disagree on the spin of Co(SiCl3)(CO)2: the singlet is lower in r²SCAN-D4 and B2GP-PLYP-D3(BJ), by up to 0.83 eV. The relaxed Co(SiCl3)(CO)2 is taken as the triplet in every method. In the reference determinant of B2GP-PLYP-D3(BJ), Co(SiCl3)(CO)2⁺ is a mixture of spins (⟨S²⟩ is 1.11, against 0.75 for a pure doublet), which makes B2GP-PLYP-D3(BJ) less sure.", "ωB97M-V": 7.17, "PBE0-D3(BJ)": 7.21, "r²SCAN-D4": 7.18, "B2GP-PLYP-D3(BJ)": 7.19}, {"member": "Co(SiCl3)(CO)3", "note": "The double hybrid lies 1.01 eV outside the other functionals' range for this value. Either side may be wrong, as where one determinant describes a species badly. In the reference determinant of B2GP-PLYP-D3(BJ), Co(SiCl3)(CO)3⁺ is a mixture of spins (⟨S²⟩ is 1.21, against 0.75 for a pure doublet), which makes B2GP-PLYP-D3(BJ) less sure.", "ωB97M-V": 7.28, "PBE0-D3(BJ)": 7.51, "r²SCAN-D4": 7.91, "B2GP-PLYP-D3(BJ)": 8.92}, {"member": "Co(SiCl3)(CO)4", "note": "The double hybrid lies 1.42 eV outside the other functionals' range for this value. Either side may be wrong, as where one determinant describes a species badly. In the reference determinant of B2GP-PLYP-D3(BJ), Co(SiCl3)(CO)4⁺ is a mixture of spins (⟨S²⟩ is 1.09, against 0.75 for a pure doublet), which makes B2GP-PLYP-D3(BJ) less sure.", "ωB97M-V": 7.93, "PBE0-D3(BJ)": 8.17, "r²SCAN-D4": 8.64, "B2GP-PLYP-D3(BJ)": 10.06}], "agreement": {"margin": 0.05, "all methods": {"on_each_member's_sign": {"agree": 5, "disagree": 0}, "on_each_pair's_order": {"agree": 7, "disagree": 3}}, "PBE0-D3(BJ) against ωB97M-V": {"on_each_member's_sign": {"agree": 5, "disagree": 0}, "on_each_pair's_order": {"agree": 9, "disagree": 1}, "mean_difference": 0.082, "mean_absolute_difference_as_percent_of_the_mean_size": 1.7, "mean_absolute_difference_in_changes_between_members_as_percent_of_their_mean_size": 40.2}, "r²SCAN-D4 against ωB97M-V": {"on_each_member's_sign": {"agree": 5, "disagree": 0}, "on_each_pair's_order": {"agree": 7, "disagree": 3}, "mean_difference": 0.19, "mean_absolute_difference_as_percent_of_the_mean_size": 4.6, "mean_absolute_difference_in_changes_between_members_as_percent_of_their_mean_size": 118.3}, "B2GP-PLYP-D3(BJ) against ωB97M-V": {"on_each_member's_sign": {"agree": 5, "disagree": 0}, "on_each_pair's_order": {"agree": 7, "disagree": 3}, "mean_difference": 0.856, "mean_absolute_difference_as_percent_of_the_mean_size": 11.3, "mean_absolute_difference_in_changes_between_members_as_percent_of_their_mean_size": 250.2}, "CCSD(T) against ωB97M-V": {"on_each_member's_sign": {"agree": 2, "disagree": 0}, "on_each_pair's_order": {"agree": 1, "disagree": 0}, "mean_difference": -0.125, "mean_absolute_difference_as_percent_of_the_mean_size": 1.6, "mean_absolute_difference_in_changes_between_members_as_percent_of_their_mean_size": 39.5}}}, {"quantity": "the adiabatic electron affinity, in eV", "methods_and_checks": ["Single points in PySCF, in a triple-zeta basis with diffuse functions (quadruple zeta for CCSD(T)), on ωB97X-D3(BJ) structures, with a shared spin–orbit shift and, unless the value is vertical, zero-point energy. A member may never have been made. Each ion has the lowest form that any start reached. Other isomers weren't searched for, and may lie lower. The check that follows covers only the members that are marked as within it. On 36 measured adiabatic electron affinities of transition metals' compounds (mostly oxides and carbonyls, with only two halides), ωB97M-V is off by a mean of 0.20 eV (9.8%), which passes the limit of 12% that was set beforehand, as do its trends."], "members": [{"member": "Co(SiCl3)", "note": "The methods disagree on the spin of Co(SiCl3)⁻: the doublet is lower in ωB97M-V, by up to 0.09 eV. The relaxed Co(SiCl3)⁻ is taken as the quartet in every method.", "ωB97M-V": 1.51, "PBE0-D3(BJ)": 1.62, "r²SCAN-D4": 1.74, "B2GP-PLYP-D3(BJ)": 1.56, "CCSD(T)": 1.59}, {"member": "Co(SiCl3)(CO)", "note": "The methods disagree on the form of Co(SiCl3)(CO): another is lower in r²SCAN-D4, by up to 0.12 eV. ωB97M-V is 0.41 eV from CCSD(T) for this value, so the main value is unsure. Its own record has more doubts.", "ωB97M-V": 2.03, "PBE0-D3(BJ)": 2.07, "r²SCAN-D4": 2.4, "B2GP-PLYP-D3(BJ)": 2.01, "CCSD(T)": 2.44}, {"member": "Co(SiCl3)(CO)2", "note": "The methods disagree on the spin of Co(SiCl3)(CO)2: the singlet is lower in r²SCAN-D4 and B2GP-PLYP-D3(BJ), by up to 0.83 eV. The relaxed Co(SiCl3)(CO)2 is taken as the triplet in every method. In the reference determinant of B2GP-PLYP-D3(BJ), Co(SiCl3)(CO)2⁻ is a mixture of spins (⟨S²⟩ is 1.51, against 0.75 for a pure doublet), which makes B2GP-PLYP-D3(BJ) less sure.", "ωB97M-V": 2.52, "PBE0-D3(BJ)": 2.65, "r²SCAN-D4": 2.93, "B2GP-PLYP-D3(BJ)": 2.36}, {"member": "Co(SiCl3)(CO)3", "note": "The double hybrid lies 0.97 eV outside the other functionals' range for this value. Either side may be wrong, as where one determinant describes a species badly. In the reference determinant of B2GP-PLYP-D3(BJ), Co(SiCl3)(CO)3⁻ is a mixture of spins (⟨S²⟩ is 1.29, against 0.75 for a pure doublet), which makes B2GP-PLYP-D3(BJ) less sure.", "ωB97M-V": 2.84, "PBE0-D3(BJ)": 2.95, "r²SCAN-D4": 3.03, "B2GP-PLYP-D3(BJ)": 1.87}, {"member": "Co(SiCl3)(CO)4", "note": "The double hybrid lies 1.34 eV outside the other functionals' range for this value. Either side may be wrong, as where one determinant describes a species badly. In the reference determinant of B2GP-PLYP-D3(BJ), Co(SiCl3)(CO)4⁻ is a mixture of spins (⟨S²⟩ is 1.32, against 0.75 for a pure doublet), which makes B2GP-PLYP-D3(BJ) less sure.", "ωB97M-V": 1.46, "PBE0-D3(BJ)": 1.64, "r²SCAN-D4": 1.74, "B2GP-PLYP-D3(BJ)": 0.12}], "agreement": {"margin": 0.05, "all methods": {"on_each_member's_sign": {"agree": 5, "disagree": 0}, "on_each_pair's_order": {"agree": 7, "disagree": 2, "too_close_to_tell": 1}}, "PBE0-D3(BJ) against ωB97M-V": {"on_each_member's_sign": {"agree": 5, "disagree": 0}, "on_each_pair's_order": {"agree": 9, "disagree": 0, "too_close_to_tell": 1}, "mean_difference": 0.114, "mean_absolute_difference_as_percent_of_the_mean_size": 5.5, "mean_absolute_difference_in_changes_between_members_as_percent_of_their_mean_size": 8.0}, "r²SCAN-D4 against ωB97M-V": {"on_each_member's_sign": {"agree": 5, "disagree": 0}, "on_each_pair's_order": {"agree": 9, "disagree": 0, "too_close_to_tell": 1}, "mean_difference": 0.296, "mean_absolute_difference_as_percent_of_the_mean_size": 14.3, "mean_absolute_difference_in_changes_between_members_as_percent_of_their_mean_size": 15.4}, "B2GP-PLYP-D3(BJ) against ωB97M-V": {"on_each_member's_sign": {"agree": 5, "disagree": 0}, "on_each_pair's_order": {"agree": 7, "disagree": 2, "too_close_to_tell": 1}, "mean_difference": -0.488, "mean_absolute_difference_as_percent_of_the_mean_size": 24.5, "mean_absolute_difference_in_changes_between_members_as_percent_of_their_mean_size": 98.9}, "CCSD(T) against ωB97M-V": {"on_each_member's_sign": {"agree": 2, "disagree": 0}, "on_each_pair's_order": {"agree": 1, "disagree": 0}, "mean_difference": 0.245, "mean_absolute_difference_as_percent_of_the_mean_size": 13.8, "mean_absolute_difference_in_changes_between_members_as_percent_of_their_mean_size": 63.5}}}, {"quantity": "the peak of the total cross section for ionisation by electrons, in Å²", "methods_and_checks": ["The binary-encounter-Bethe (BEB) model, on PySCF's Hartree–Fock orbitals with its threshold moved to DFT's ionisation energy, or on G₀W₀'s levels from ωB97X-D3(BJ). Both have core potentials beyond Ne. On 1 measured peak cross section of a transition metal's compound, BEB on Hartree–Fock's levels is off by 0.30 Å² (2.0%), but that is too few to judge."], "members": [{"member": "Co(SiCl3)", "BEB on Hartree–Fock's levels": 15.8, "BEB on G₀W₀'s levels": 18.3}, {"member": "Co(SiCl3)(CO)", "note": "The methods disagree on the form of Co(SiCl3)(CO): another is lower in r²SCAN-D4, by up to 0.12 eV.", "BEB on Hartree–Fock's levels": 17.5, "BEB on G₀W₀'s levels": 20.3}, {"member": "Co(SiCl3)(CO)2", "note": "The methods disagree on the spin of Co(SiCl3)(CO)2: the singlet is lower in r²SCAN-D4 and B2GP-PLYP-D3(BJ), by up to 0.83 eV. The relaxed Co(SiCl3)(CO)2 is taken as the triplet in every method.", "BEB on Hartree–Fock's levels": 18.7, "BEB on G₀W₀'s levels": 22.2}, {"member": "Co(SiCl3)(CO)3", "BEB on Hartree–Fock's levels": 20.8, "BEB on G₀W₀'s levels": 24.9}, {"member": "Co(SiCl3)(CO)4", "BEB on Hartree–Fock's levels": 23.2, "BEB on G₀W₀'s levels": 26.9}], "agreement": {"BEB on G₀W₀'s levels against BEB on Hartree–Fock's levels": {"on_each_member's_sign": {"agree": 5, "disagree": 0}, "on_each_pair's_order": {"agree": 10, "disagree": 0}, "mean_difference": 3.32, "mean_absolute_difference_as_percent_of_the_mean_size": 17.3, "mean_absolute_difference_in_changes_between_members_as_percent_of_their_mean_size": 22.7}}}, {"quantity": "the mean static electronic polarisability, in Å³", "methods_and_checks": ["ωB97M-V without its VV10 term, in PySCF, with all electrons in x2c-TZVPPall and diffuse functions. The polarisability is the electronic part alone, from the dipole in small static fields. The check that follows covers only the members that are marked as within it. On 16 measured polarisabilities (of hydrides, halides, three metallocenes and OsO4), ωB97M-V is off by a mean of 0.31 Å³ (3.6%), which passes the limit of 6% that was set beforehand, as do its trends."], "members": [{"member": "Co(SiCl3)", "ωB97M-V": 15.1}, {"member": "Co(SiCl3)(CO)", "note": "The methods disagree on the form of Co(SiCl3)(CO): another is lower in r²SCAN-D4, by up to 0.12 eV.", "ωB97M-V": 16.8}, {"member": "Co(SiCl3)(CO)2", "note": "The methods disagree on the spin of Co(SiCl3)(CO)2: the singlet is lower in r²SCAN-D4 and B2GP-PLYP-D3(BJ), by up to 0.83 eV. The relaxed Co(SiCl3)(CO)2 is taken as the triplet in every method.", "ωB97M-V": 19.3}, {"member": "Co(SiCl3)(CO)3", "ωB97M-V": 20.6}, {"member": "Co(SiCl3)(CO)4", "ωB97M-V": 22.1}]}]}